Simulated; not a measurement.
{"formula": "Mg3Sc4Se8", "space_group": "C2/m", "property": "Bader charges", "method": {"name": "r²SCAN, with Bader's analysis of the density", "program": "our DFT code", "known_error": "In our tests on over 100 crystals, our DFT code's and VASP's mean charges of an element differed by 0.01 e in the median, and by about 0.3 e at most, in perchlorates, where our DFT code's match a calculation with all the electrons."}, "notes": ["Sites are numbered by element in the order of the structure's list, and are given only where an element's atoms differ by 0.05 e or more.", "A Bader charge is not an oxidation state: in a salt it's usually smaller, and in an alloy it also counts how the atoms share the space.", "Our own script averages the atoms' charges, and gives any maximum of the density on a bond between two like atoms of a non-metal or metalloid to those atoms.", "Electrons between the atoms, as in an electride, count as an atom's unless the density has a maximum there."], "caution": "The crystal's structure or ground state is in some doubt; see the notes after the results.", "structure": {"cell": {"a": 10.889, "b": 10.881, "c": 7.698, "beta": 134.66}, "sites": [["Mg", "2a", 0, 0, 0], ["Mg", "4e", 0.25, 0.25, 0], ["Sc", "2b", 0, 0.5, 0], ["Sc", "2d", 0, 0.5, 0.5], ["Sc", "4f", 0.25, 0.25, 0.5], ["Se", "4g", 0, 0.2482, 0], ["Se", "4h", 0, 0.2496, 0.5], ["Se", "4i", 0.2487, 0, 0.4989], ["Se", "4i", 0.252, 0, 0.0048]], "relaxed_in": "r²SCAN", "starting_structure": "a calculated one from the Alexandria database"}, "values": {"mean_charges_e": {"Mg": 1.69, "Sc": 1.7, "Se": -1.49}, "charges_of_unlike_sites_e": {"Sc1": 1.68, "Sc2": 1.75, "Sc3": 1.69, "Se1": -1.58, "Se2": -1.45, "Se3": -1.42, "Se4": -1.49}, "mean_basin_volumes_Å3": {"Mg": 6.0, "Sc": 11.2, "Se": 32.7}}, "ground_state": {"method": "r²SCAN", "program": "our DFT code", "energy_above_hull_meV_per_atom": 50, "magnetic_order": "antiferromagnetic", "kind_of_order_is_decided_in_this_method": false}, "notes_on_the_results": {"notes": ["The remaining notes are on the crystal's structure and ground state.", "The magnetic order is undecided, since the lowest states are too close to rank with confidence. Only some starts reach its moments, and DFT often gives such a metal moments that the real one lacks, so this one's may not be real."]}, "run_times": {"this_property": ["Our DFT code, r²SCAN single point with Bader charges (30 atoms, 150 k-points, spin-polarised): 2.2 min on 16 vCPUs (Intel Xeon)."]}}